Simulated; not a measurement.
{"formula": "LaNiRh2B", "space_group": "P4/mmm", "property": "orbital make-up of the electronic states", "method": {"name": "r²SCAN, with Löwdin's projections of the states", "program": "our DFT code", "known_error": "In our tests on 61 crystals, our DFT code and VASP agreed within 0.05 eV on a centre and 1 point on a share nine times in ten, but another choice of orbitals often changes a share by 10 to 60% of itself, and typically moves a centre by 0.1 eV, or by 0.3 for an early metal's d and 0.7 for a metal's p."}, "notes": ["Our DFT code projects the states on free atoms' orbitals, made orthogonal by Löwdin's method, and our own script averages over energy, so counts and shares are approximate.", "A shell's centre is the mean energy of the middle 80% of its filled states, over all its element's atoms, and its marks are the means around their 10% and 90% points. Its count includes its share of the bonds, so a formally empty shell has one too.", "Energies are from the Fermi level, and states are counted down to −12 eV, or −17 for La 5d and B 2p. A shell may have gaps between its marks, so its centre is a mean and needn't be a level. Weight in a distant band can pull a mark far out, and the centre too.", "Densities of states are of both spins, and are converged to about 5%, except beside narrow peaks and in dips. Those at the Fermi level are averaged over about 0.1 eV, so beside a steep edge they take in its tail.", "The rest of the states lies in shells that aren't named, such as most elements' outer s, or in no orbital, as between the atoms. Most metals' empty p shells aren't projected on, so their neighbours' counts and shares take in part of that weight.", "The d shell of La is wide enough to take in part of the neighbours' states, so its weight in the filled states and at the Fermi level can be too high.", "The f shell of La is empty in the free atom, so its count is mixed in from other states, and its weight in the filled states and at the Fermi level depends much on the projection."], "structure": {"cell": {"a": 4.263, "c": 4.08}, "sites": [["La", "1a", 0, 0, 0], ["Ni", "1c", 0.5, 0.5, 0], ["Rh", "2e", 0, 0.5, 0.5], ["B", "1d", 0.5, 0.5, 0.5]], "relaxed_in": "r²SCAN", "starting_structure": "a calculated one from the Alexandria database"}, "values": {"filled_shells": {"La 5d": {"electrons_per_atom": 2.2, "centre_eV": -3.37, "lower_mark_eV": -5.9, "upper_mark_eV": -1.6}, "La 4f": {"electrons_per_atom": 0.3, "centre_eV": -2.59, "lower_mark_eV": -4.5, "upper_mark_eV": -1.6}, "Ni 3d": {"electrons_per_atom": 8.8, "centre_eV": -2.16, "lower_mark_eV": -3.8, "upper_mark_eV": -1.2}, "Rh 4d": {"electrons_per_atom": 8.3, "centre_eV": -3.08, "lower_mark_eV": -5.3, "upper_mark_eV": -1.5}, "B 2p": {"electrons_per_atom": 2.5, "centre_eV": -4.64, "lower_mark_eV": -6.2, "upper_mark_eV": -1.9}}, "states_at_the_fermi_level_per_eV_per_atom": 0.13, "mean_states_per_eV_per_atom_in_ranges_from_the_fermi_level": {"−1.5 to 0 eV": 0.49, "−0.3 to 0 eV": 0.095, "0 to 0.3 eV": 0.29, "0 to 1.5 eV": 0.56}, "shares_at_the_fermi_level_percent": {"Rh 4d": 33, "B 2p": 23, "Ni 3d": 20, "La 5d": 6, "La 4f": 1, "the rest": 16}, "states_at_the_fermi_level_per_eV_per_atom_of_its_element": {"La 5d": 0.042, "La 4f": 0.01, "Ni 3d": 0.14, "Rh 4d": 0.11, "B 2p": 0.16}}, "ground_state": {"method": "r²SCAN", "program": "our DFT code", "energy_above_hull_meV_per_atom": 21, "magnetic_order": "none"}, "notes_on_the_results": {"notes": ["Within 1.5 eV of the Fermi level the density of states, per eV and atom and averaged over about 0.1 eV, is highest (1.21) at the lower end of that range. Within 1.5 eV of the Fermi level it is lowest (0.070) at −0.40 eV."]}, "run_times": {"this_property": ["Our DFT code, r²SCAN single point with density of states (5 atoms, 576 k-points, 16×16×16 k-mesh for the density of states): 28 s on 4 vCPUs (AMD EPYC)."]}}